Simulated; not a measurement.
{"formula": "Tl4PbI6", "space_group": "Pbam", "property": "spin–orbit splittings at the band edges", "method": {"name": "r²SCAN with spin–orbit coupling", "program": "dft", "known_error": "In our tests on 11 semiconductors with no atom heavier than tellurium, r²SCAN's split-off energies were typically 5% under the measured ones (in Carrier and Wei, arXiv:cond-mat/0403409), while its gaps are usually too narrow, and its spin splittings have had only one test against measurement (Sakano et al., arXiv:1205.3005)."}, "notes": ["The bands, and so the gap, were made self-consistent with spin–orbit coupling, with no atom moved.", "The crystal has an inversion, which with time reversal keeps every level twofold, so no band's spins are split.", "Coordinates of k are in the reciprocal axes of the conventional cell.", "The remaining notes are on the crystal's structure and ground state.", "Without spin–orbit coupling, the gap in r²SCAN+rVV10 of a halide of Tl or Pb is typically about 10% too narrow.", "With spin–orbit coupling a gap in r²SCAN+rVV10 is usually too narrow, so it needn't be nearer the real one than the gap without."], "caution": "The crystal's structure or ground state is in some doubt; see the notes after the results.", "values": {"r²SCAN_gap_without_the_coupling_eV": 2.59, "r²SCAN_gap_with_the_coupling_eV": 1.99, "valence_top_at": "Γ", "conduction_bottom_at": "zone-boundary point k = (0, 0, 0.5)", "valence_spin_splitting_meV": 0, "valence_spin_splitting_coefficient_α_eV_Å": 0, "conduction_spin_splitting_meV": 0, "conduction_spin_splitting_coefficient_α_eV_Å": 0}, "measured": ["Measured: band gap 2.35 eV (295 K, optical absorption edge).", "Measured: optical gap 2.35 eV (at room temperature, from the optical absorption edge, on a crystal)."], "structure": {"cell": {"a": 9.849, "b": 18.967, "c": 4.578}, "sites": [["Tl", "4g", 0.1032, 0.4199, 0], ["Tl", "4g", 0.2021, 0.7046, 0], ["Pb", "2b", 0, 0, 0.5], ["I", "4g", 0.061, 0.8836, 0], ["I", "4h", 0.0959, 0.2855, 0.5], ["I", "4h", 0.1939, 0.5547, 0.5]], "relaxed_in": "r²SCAN+rVV10", "starting_structure": "a measured one from the Crystallography Open Database"}, "ground_state": {"method": "r²SCAN+rVV10", "program": "dft", "energy_above_hull_meV_per_atom": 0, "magnetic_order": "none"}, "notes_on_the_results": {"notes": ["Without the coupling, neither edge is a threefold level that lies clear of the other bands, so no split-off energy is given.", "The remaining notes are on the crystal's structure and ground state.", "The ground state's band edges weren't searched for again with spin–orbit coupling, so its gap with that may be too wide."]}, "run_times": {"this_property": ["r²SCAN single point (22 atoms, 12 k-points): 17 s on 4 vCPUs (AMD EPYC).", "r²SCAN single point (22 atoms, 60 k-points): 15 s on 16 vCPUs (AMD EPYC).", "r²SCAN single point with band energies, 2 runs (22 atoms, 12 k-points): 15 s (bands at 12 k-points) and 25 s (bands at 36 k-points) on 16 vCPUs (AMD EPYC).", "r²SCAN+SOC single point with band energies (22 atoms, 12 k-points, with a search for the band edges over many further k-points): 43 s on 16 vCPUs (AMD EPYC).", "Together these used 27 vCPU-minutes."]}}